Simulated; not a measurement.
{"material": "amorphous Al₀.₇Ta₀.₃O₁.₈ on Si₃Ge", "family": "amorphous insulators on silicon, germanium and other cubic channels", "design": {"channel": "Si3Ge", "host": "Al", "guest": "Ta", "share": 0.3, "nitrogen": 0}, "what": "one periodic stack of amorphous Al₀.₇Ta₀.₃O₁.₈ and Si₃Ge(001), with two interfaces", "formula": "Al32Ta14Ge24O99Si64", "method": "A stack is periodic, with two abrupt interfaces on Si₃Ge(001), and has no native oxide, interlayer, hydrogen or fixed charge. The insulator has just enough extra anions to take the electrons of the faces' cut bonds. The channel is an unstrained, ordered cell of eight atoms, and not a random alloy. The insulator was melted and quenched between the faces by the learned potential PET-MAD, with every mass set to 25 u, under restraints that keep the channel whole, its back bonds free of anions, the anions apart and the film unpolarised. Then r²SCAN relaxed it for up to about eight steps at one k-point, with the channel's inner planes held, and lined up the two sides by the potentials at their atoms. The insulator's edges are medians over 6 cells of the glass alone, which PET-MAD quenched and r²SCAN relaxed. They are from PBE0 with 1/ε∞ of exact exchange, in one snapshot of PET-MAD's zero-point and 300 K vibrations. The channel's edges are HSE06's at r²SCAN's lattice, with the valence edge raised as spin–orbit coupling raises r²SCAN's. The code is our DFT code, but for the channel's lattice and spin–orbit shift and the glass's ε∞, which are VASP's.", "check_against_measurements": {"summary": "This method failed its check, against internal photoemission from one group on 12 channels and photoemission from seven groups on silicon. Between channels, a change in the insulator's conduction edge over the channel's valence edge was 0.68 eV off (root mean square), where 0.5 was allowed and predicting no change gives 0.70. A change of insulator was 0.69 eV off for electrons, against 0.64, and 0.87 for holes, against 0.92. Without silica, both were about twice as far off as predicting no change. Against internal photoemission, the conduction edges of insulators other than silica lay 0.5 eV too low on silicon, on average, and 0.5 eV too high on germanium. Barriers for holes were 0.7 eV too high on average, and Al₂O₃'s and HfO₂'s on silicon 0.9 to 2.3 eV too high. Nine of the alloy channels weren't compared, SiGe among them. The channel's gap, which the barrier for electrons subtracts, is unchecked, as are the density, the permittivity and the bonds.", "properties": {}}, "caveats": ["The potential feels no long-range field, and it sets where the ions near the interface end up, and so the interface's dipole. Melting eight pairs again in r²SCAN moved their mean barriers by up to 0.7 eV, and the standard errors leave that out.", "A stack has a gap if r²SCAN gives it over 0.3 eV at its one k-point. The others are averaged in, and the mean is unsound if they are the majority.", "By our own rule, a cell is partly crystallised if its cations' strongest Bragg peak is over half a perfect crystal's. Glassy ones have 0.15 to 0.4 of it, and some lie between.", "The hybrid's gaps of these glasses can miss those of real films by about 2 eV either way. Silica's is 9.9 eV against a measured 8.9 (Afanas'ev and Stesmans, 2000)."], "against_photoemission": "This very pair wasn't compared. In the check's Al₂O₃ on Si, the insulator's conduction edge over the channel's valence edge is 1.37 eV below the median of 4 series of measurements (whose values span 0.6 eV), and the barrier for holes is 1.87 eV above the median of 6 series of measurements (whose values span 1.0 eV). This design may miss by another amount.", "this_stack": {"electron_barrier_ev": null, "hole_barrier_ev": null, "r2scan_gap_at_one_k_point_ev": 1.109}, "mean_of_all_stacks": {"electron_barrier_ev": null, "hole_barrier_ev": null, "percent_with_a_gap": 90.0}, "partly_crystallised": false, "strongest_bragg_peak_of_the_cations": 0.18, "mean_atom_of_the_channel_faces": {"bonds_to_insulator_anions": 2.0, "bonds_to_insulator_cations": 0.062, "bonds_along_the_face": 0.0, "share_with_under_four_bonds": 0.0}, "largest_force_left_ev_angstrom": 0.042, "quench_ps": 13.8, "structure_from_learned_potential": {"lattice_angstrom": [[10.99, 0.0, 0.0], [0.0, 10.99, 0.0], [0.0, 0.0, 32.461]], "sites_fractional": [["Si", 0.0218, 0.0419, 0.4281], ["Si", 0.236, 0.2566, 0.4211], ["Si", 0.017, 0.5239, 0.4207], ["Si", 0.2403, 0.7154, 0.4284], ["Si", 0.5165, 0.0352, 0.4252], ["Si", 0.7251, 0.2346, 0.4209], ["Si", 0.5282, 0.5028, 0.4196], ["Si", 0.7198, 0.7222, 0.4285], ["Ge", 0.118, 0.3807, 0.3781], ["Si", 0.3759, 0.1368, 0.3821], ["Ge", 0.1292, 0.8783, 0.3903], ["Si", 0.3808, 0.6211, 0.3827], ["Ge", 0.6299, 0.3716, 0.3754], ["Si", 0.8765, 0.1292, 0.383], ["Ge", 0.6171, 0.8731, 0.387], ["Si", 0.8717, 0.6357, 0.3835], ["Si", 0.9963, 0.249, 0.338], ["Ge", 0.2512, 0.0008, 0.3413], ["Si", 0.0018, 0.757, 0.3418], ["Ge", 0.2541, 0.5027, 0.3379], ["Si", 0.4977, 0.2496, 0.3368], ["Ge", 0.7494, 0.9968, 0.3412], ["Si", 0.4983, 0.7511, 0.3401], ["Ge", 0.7587, 0.5062, 0.3377], ["Si", 0.1236, 0.1264, 0.2962], ["Si", 0.3764, 0.3736, 0.2962], ["Si", 0.1236, 0.6264, 0.2962], ["Si", 0.3764, 0.8736, 0.2962], ["Si", 0.6236, 0.1264, 0.2962], ["Si", 0.8764, 0.3736, 0.2962], ["Si", 0.6236, 0.6264, 0.2962], ["Si", 0.8764, 0.8736, 0.2962], ["Si", 0.9986, 0.0014, 0.2549], ["Si", 0.2514, 0.2486, 0.2549], ["Si", 0.9986, 0.5014, 0.2549], ["Si", 0.2514, 0.7486, 0.2549], ["Si", 0.4986, 0.0014, 0.2549], ["Si", 0.7514, 0.2486, 0.2549], ["Si", 0.4986, 0.5014, 0.2549], ["Si", 0.7514, 0.7486, 0.2549], ["Ge", 0.1236, 0.3736, 0.2125], ["Si", 0.3764, 0.1264, 0.2125], ["Ge", 0.1236, 0.8736, 0.2125], ["Si", 0.3764, 0.6264, 0.2125], ["Ge", 0.6236, 0.3736, 0.2125], ["Si", 0.8764, 0.1264, 0.2125], ["Ge", 0.6236, 0.8736, 0.2125], ["Si", 0.8764, 0.6264, 0.2125], ["Si", 0.9986, 0.2486, 0.1693], ["Ge", 0.2514, 0.0014, 0.1693], ["Si", 0.9986, 0.7486, 0.1693], ["Ge", 0.2514, 0.5014, 0.1693], ["Si", 0.4986, 0.2486, 0.1693], ["Ge", 0.7514, 0.0014, 0.1693], ["Si", 0.4986, 0.7486, 0.1693], ["Ge", 0.7514, 0.5014, 0.1693], ["Si", 0.1236, 0.1264, 0.127], ["Si", 0.3764, 0.3736, 0.127], ["Si", 0.1236, 0.6264, 0.127], ["Si", 0.3764, 0.8736, 0.127], ["Si", 0.6236, 0.1264, 0.127], ["Si", 0.8764, 0.3736, 0.127], ["Si", 0.6236, 0.6264, 0.127], ["Si", 0.8764, 0.8736, 0.127], ["Si", 0.9971, 0.0026, 0.0844], ["Si", 0.2565, 0.2467, 0.0867], ["Si", 0.9902, 0.5059, 0.0847], ["Si", 0.2499, 0.7529, 0.0839], ["Si", 0.501, 0.9975, 0.0842], ["Si", 0.7499, 0.256, 0.0867], ["Si", 0.4918, 0.5058, 0.0858], ["Si", 0.7541, 0.7491, 0.0825], ["Ge", 0.1268, 0.3771, 0.0495], ["Si", 0.3774, 0.1237, 0.0428], ["Ge", 0.1205, 0.8758, 0.0405], ["Si", 0.376, 0.6313, 0.0408], ["Ge", 0.6191, 0.3802, 0.0464], ["Si", 0.88, 0.1417, 0.0449], ["Ge", 0.6325, 0.8804, 0.0395], ["Si", 0.8701, 0.6237, 0.0359], ["Si", 0.0297, 0.2428, 0.005], ["Ge", 0.2314, 0.0247, 0.9954], ["Si", 0.0155, 0.7375, 0.9967], ["Ge", 0.2176, 0.5196, 0.0013], ["Si", 0.5134, 0.2422, 0.0049], ["Ge", 0.7374, 0.0501, 0.9986], ["Si", 0.5172, 0.7395, 0.9995], ["Ge", 0.7059, 0.5088, 0.9921], ["O", 0.4831, 0.0604, 0.7655], ["O", 0.8836, 0.9699, 0.8814], ["O", 0.8695, 0.1501, 0.6995], ["Ta", 0.3337, 0.8462, 0.6101], ["O", 0.744, 0.2835, 0.625], ["Al", 0.5288, 0.54, 0.5519], ["O", 0.6329, 0.7109, 0.7063], ["Al", 0.8604, 0.2059, 0.5983], ["O", 0.6715, 0.5233, 0.7751], ["O", 0.6037, 0.6368, 0.8476], ["Al", 0.1207, 0.3659, 0.6304], ["O", 0.245, 0.9773, 0.6291], ["Al", 0.9305, 0.7025, 0.7882], ["O", 0.7555, 0.7696, 0.4728], ["O", 0.2818, 0.9864, 0.9445], ["O", 0.389, 0.5049, 0.5245], ["O", 0.3627, 0.6329, 0.821], ["Al", 0.6885, 0.8371, 0.7473], ["O", 0.4275, 0.3236, 0.9744], ["O", 0.7919, 0.486, 0.8796], ["O", 0.3671, 0.4766, 0.6867], ["O", 0.0645, 0.6176, 0.7745], ["O", 0.1403, 0.9557, 0.8661], ["O", 0.5243, 0.0258, 0.9131], ["Al", 0.5864, 0.1503, 0.8884], ["Ta", 0.3762, 0.3751, 0.9204], ["Al", 0.4445, 0.6562, 0.8695], ["Al", 0.6966, 0.3682, 0.8968], ["Al", 0.45, 0.1713, 0.7299], ["Al", 0.3708, 0.3996, 0.6344], ["O", 0.0287, 0.731, 0.8809], ["O", 0.4676, 0.8336, 0.6436], ["Ta", 0.3814, 0.0631, 0.5202], ["Ta", 0.061, 0.4698, 0.7333], ["O", 0.132, 0.5734, 0.6953], ["O", 0.9842, 0.0455, 0.4765], ["O", 0.1322, 0.1536, 0.4378], ["Al", 0.279, 0.6214, 0.6856], ["Al", 0.7108, 0.5259, 0.8314], ["O", 0.2745, 0.7207, 0.5659], ["O", 0.6261, 0.1317, 0.436], ["O", 0.8263, 0.0424, 0.9544], ["O", 0.5776, 0.1372, 0.8336], ["O", 0.0501, 0.3686, 0.6804], ["O", 0.2349, 0.4718, 0.6128], ["O", 0.9917, 0.3392, 0.9687], ["Ta", 0.2489, 0.6585, 0.781], ["O", 0.3969, 0.9484, 0.5631], ["O", 0.0014, 0.2481, 0.6205], ["O", 0.8558, 0.0487, 0.6028], ["Al", 0.831, 0.9626, 0.8258], ["Ta", 0.5324, 0.9661, 0.8118], ["O", 0.6301, 0.4166, 0.5372], ["Al", 0.5329, 0.1526, 0.6517], ["Ta", 0.65, 0.4238, 0.6311], ["Al", 0.2816, 0.6308, 0.5192], ["O", 0.7375, 0.2048, 0.8956], ["O", 0.4294, 0.2257, 0.5237], ["O", 0.498, 0.4989, 0.6052], ["O", 0.5604, 0.8274, 0.779], ["Al", 0.044, 0.4464, 0.5135], ["O", 0.2415, 0.3035, 0.8927], ["Al", 0.1703, 0.7949, 0.8672], ["Al", 0.3985, 0.3647, 0.4946], ["O", 0.1801, 0.7979, 0.8102], ["Al", 0.9106, 0.5977, 0.8773], ["O", 0.9474, 0.8532, 0.8059], ["O", 0.814, 0.7287, 0.7505], ["O", 0.8915, 0.5059, 0.7285], ["O", 0.502, 0.3018, 0.6368], ["O", 0.5939, 0.0564, 0.6151], ["Al", 0.1637, 0.1861, 0.7431], ["Ta", 0.7348, 0.1053, 0.7304], ["O", 0.6012, 0.1767, 0.7007], ["O", 0.2743, 0.3183, 0.4645], ["O", 0.9903, 0.2153, 0.899], ["O", 0.1478, 0.5522, 0.5334], ["O", 0.4167, 0.524, 0.8998], ["O", 0.0689, 0.3083, 0.7552], ["Ta", 0.7768, 0.3637, 0.5175], ["O", 0.5156, 0.2905, 0.8995], ["Al", 0.8825, 0.5975, 0.5802], ["Al", 0.1718, 0.6108, 0.5939], ["O", 0.1245, 0.1285, 0.692], ["O", 0.7125, 0.8216, 0.6287], ["Ta", 0.7319, 0.5748, 0.7274], ["O", 0.6061, 0.6367, 0.9796], ["Al", 0.2541, 0.1173, 0.658], ["O", 0.2462, 0.4834, 0.7619], ["O", 0.1258, 0.6217, 0.4288], ["O", 0.2541, 0.2657, 0.6355], ["Ta", 0.4088, 0.9008, 0.9155], ["Al", 0.6101, 0.8267, 0.6693], ["Al", 0.6689, 0.7633, 0.8734], ["O", 0.6639, 0.4677, 0.6863], ["O", 0.7544, 0.9768, 0.7734], ["O", 0.721, 0.2226, 0.7698], ["O", 0.814, 0.2296, 0.5471], ["O", 0.3168, 0.706, 0.731], ["O", 0.5861, 0.675, 0.5369], ["O", 0.7575, 0.5301, 0.6072], ["O", 0.3041, 0.2504, 0.7299], ["Al", 0.9235, 0.8329, 0.9081], ["Ta", 0.0825, 0.9765, 0.8132], ["O", 0.0594, 0.2903, 0.5188], ["Ta", 0.7167, 0.9558, 0.5945], ["O", 0.767, 0.308, 0.4628], ["O", 0.499, 0.4136, 0.4573], ["O", 0.225, 0.4368, 0.9529], ["O", 0.3077, 0.7599, 0.8905], ["Al", 0.9963, 0.2157, 0.6763], ["O", 0.1789, 0.0634, 0.7762], ["O", 0.6148, 0.1537, 0.9836], ["O", 0.4406, 0.8263, 0.9687], ["O", 0.4484, 0.0064, 0.4703], ["O", 0.6682, 0.9411, 0.7038], ["O", 0.2908, 0.7195, 0.4751], ["O", 0.4016, 0.1026, 0.6788], ["O", 0.021, 0.5767, 0.6052], ["O", 0.4108, 0.9358, 0.8482], ["O", 0.8585, 0.6117, 0.8239], ["O", 0.8948, 0.4756, 0.5385], ["Al", 0.7146, 0.7617, 0.5254], ["O", 0.6259, 0.6071, 0.4334], ["O", 0.6908, 0.4162, 0.949], ["O", 0.9812, 0.4672, 0.4644], ["O", 0.1132, 0.6335, 0.9827], ["O", 0.2183, 0.0772, 0.5145], ["O", 0.4907, 0.3193, 0.7616], ["O", 0.6426, 0.3786, 0.8392], ["Al", 0.5996, 0.2745, 0.8018], ["Al", 0.3643, 0.3988, 0.738], ["Ta", 0.0813, 0.3478, 0.9171], ["O", 0.5295, 0.7746, 0.8988], ["O", 0.8072, 0.727, 0.897], ["O", 0.1242, 0.1465, 0.9832], ["O", 0.2553, 0.7054, 0.6393], ["O", 0.0267, 0.4841, 0.8914], ["O", 0.9662, 0.8173, 0.9591], ["Al", 0.8672, 0.1138, 0.9085], ["O", 0.6812, 0.9167, 0.5411], ["Al", 0.0895, 0.1558, 0.495], ["O", 0.6849, 0.9033, 0.8443], ["O", 0.8406, 0.7262, 0.5552], ["O", 0.9483, 0.0767, 0.8149]]}, "structure_after_r2scan": {"lattice_angstrom": [[10.99, 0.0, 0.0], [0.0, 10.99, 0.0], [0.0, 0.0, 32.461]], "sites_fractional": [["Si", 0.0223, 0.0369, 0.428], ["Si", 0.2361, 0.2518, 0.42], ["Si", 0.0135, 0.519, 0.4216], ["Si", 0.2378, 0.707, 0.4284], ["Si", 0.5161, 0.0316, 0.4237], ["Si", 0.7247, 0.2287, 0.4198], ["Si", 0.5274, 0.4993, 0.4189], ["Si", 0.7188, 0.7174, 0.427], ["Ge", 0.1165, 0.3783, 0.3786], ["Si", 0.3767, 0.1346, 0.3814], ["Ge", 0.1297, 0.8731, 0.3912], ["Si", 0.3785, 0.6172, 0.3828], ["Ge", 0.63, 0.3687, 0.3751], ["Si", 0.8777, 0.1252, 0.383], ["Ge", 0.6162, 0.8699, 0.3865], ["Si", 0.872, 0.6322, 0.3836], ["Si", 0.9954, 0.2473, 0.3378], ["Ge", 0.25, 0.9989, 0.3411], ["Si", 0.0015, 0.7547, 0.3416], ["Ge", 0.2522, 0.5011, 0.3375], ["Si", 0.4975, 0.2488, 0.3361], ["Ge", 0.7487, 0.9959, 0.3407], ["Si", 0.496, 0.7484, 0.3397], ["Ge", 0.7581, 0.5048, 0.3372], ["Si", 0.1236, 0.1264, 0.2962], ["Si", 0.3764, 0.3736, 0.2962], ["Si", 0.1236, 0.6264, 0.2962], ["Si", 0.3764, 0.8736, 0.2962], ["Si", 0.6236, 0.1264, 0.2962], ["Si", 0.8764, 0.3736, 0.2962], ["Si", 0.6236, 0.6264, 0.2962], ["Si", 0.8764, 0.8736, 0.2962], ["Si", 0.9986, 0.0014, 0.2549], ["Si", 0.2514, 0.2486, 0.2549], ["Si", 0.9986, 0.5014, 0.2549], ["Si", 0.2514, 0.7486, 0.2549], ["Si", 0.4986, 0.0014, 0.2549], ["Si", 0.7514, 0.2486, 0.2549], ["Si", 0.4986, 0.5014, 0.2549], ["Si", 0.7514, 0.7486, 0.2549], ["Ge", 0.1236, 0.3736, 0.2125], ["Si", 0.3764, 0.1264, 0.2125], ["Ge", 0.1236, 0.8736, 0.2125], ["Si", 0.3764, 0.6264, 0.2125], ["Ge", 0.6236, 0.3736, 0.2125], ["Si", 0.8764, 0.1264, 0.2125], ["Ge", 0.6236, 0.8736, 0.2125], ["Si", 0.8764, 0.6264, 0.2125], ["Si", 0.9986, 0.2486, 0.1693], ["Ge", 0.2514, 0.0014, 0.1693], ["Si", 0.9986, 0.7486, 0.1693], ["Ge", 0.2514, 0.5014, 0.1693], ["Si", 0.4986, 0.2486, 0.1693], ["Ge", 0.7514, 0.0014, 0.1693], ["Si", 0.4986, 0.7486, 0.1693], ["Ge", 0.7514, 0.5014, 0.1693], ["Si", 0.1236, 0.1264, 0.127], ["Si", 0.3764, 0.3736, 0.127], ["Si", 0.1236, 0.6264, 0.127], ["Si", 0.3764, 0.8736, 0.127], ["Si", 0.6236, 0.1264, 0.127], ["Si", 0.8764, 0.3736, 0.127], ["Si", 0.6236, 0.6264, 0.127], ["Si", 0.8764, 0.8736, 0.127], ["Si", 0.998, 0.0008, 0.0845], ["Si", 0.2569, 0.2453, 0.0869], ["Si", 0.9916, 0.5039, 0.0848], ["Si", 0.2502, 0.7513, 0.0838], ["Si", 0.5017, 0.9952, 0.0844], ["Si", 0.7515, 0.254, 0.0868], ["Si", 0.4932, 0.5033, 0.086], ["Si", 0.7542, 0.7475, 0.0826], ["Ge", 0.1264, 0.3732, 0.0493], ["Si", 0.3759, 0.119, 0.0432], ["Ge", 0.1181, 0.8713, 0.0401], ["Si", 0.3749, 0.6263, 0.0409], ["Ge", 0.6178, 0.3743, 0.0465], ["Si", 0.8786, 0.1369, 0.0445], ["Ge", 0.6303, 0.8754, 0.0392], ["Si", 0.8694, 0.6188, 0.0362], ["Si", 0.03, 0.2366, 0.0056], ["Ge", 0.2315, 0.018, 0.9966], ["Si", 0.0146, 0.729, 0.9972], ["Ge", 0.2186, 0.5136, 0.0014], ["Si", 0.5132, 0.2341, 0.0057], ["Ge", 0.7363, 0.0424, 0.9994], ["Si", 0.5175, 0.7308, 0.0], ["Ge", 0.7067, 0.5014, 0.9934], ["O", 0.4903, 0.0412, 0.7626], ["O", 0.8835, 0.9528, 0.8807], ["O", 0.8773, 0.1239, 0.6979], ["Ta", 0.3428, 0.8278, 0.6077], ["O", 0.7587, 0.2676, 0.6221], ["Al", 0.5313, 0.5246, 0.5503], ["O", 0.6338, 0.6932, 0.7051], ["Al", 0.8684, 0.1848, 0.593], ["O", 0.6724, 0.5061, 0.7725], ["O", 0.6017, 0.6214, 0.8459], ["Al", 0.1327, 0.3313, 0.6276], ["O", 0.249, 0.9519, 0.6292], ["Al", 0.9313, 0.6782, 0.7867], ["O", 0.7556, 0.7603, 0.4725], ["O", 0.2796, 0.9723, 0.9453], ["O", 0.3915, 0.49, 0.5241], ["O", 0.359, 0.6111, 0.8204], ["Al", 0.6902, 0.8151, 0.7462], ["O", 0.4285, 0.3151, 0.9745], ["O", 0.7831, 0.4702, 0.879], ["O", 0.3705, 0.4518, 0.6838], ["O", 0.0644, 0.5917, 0.7721], ["O", 0.1413, 0.935, 0.863], ["O", 0.5156, 0.015, 0.911], ["Al", 0.5833, 0.1381, 0.887], ["Ta", 0.3755, 0.3649, 0.9209], ["Al", 0.4426, 0.643, 0.8683], ["Al", 0.6904, 0.3535, 0.8983], ["Al", 0.4594, 0.1501, 0.726], ["Al", 0.3791, 0.3779, 0.6308], ["O", 0.0266, 0.711, 0.8801], ["O", 0.4793, 0.8151, 0.6401], ["Ta", 0.3857, 0.0539, 0.519], ["Ta", 0.0617, 0.4457, 0.7296], ["O", 0.1364, 0.5499, 0.693], ["O", 0.9868, 0.0415, 0.4767], ["O", 0.1325, 0.1492, 0.4372], ["Al", 0.2838, 0.5981, 0.6834], ["Al", 0.7066, 0.5071, 0.8297], ["O", 0.2845, 0.7062, 0.5646], ["O", 0.6252, 0.1273, 0.4361], ["O", 0.8203, 0.0279, 0.954], ["O", 0.5761, 0.121, 0.8322], ["O", 0.0565, 0.343, 0.6766], ["O", 0.2305, 0.4508, 0.6109], ["O", 0.9929, 0.3305, 0.9682], ["Ta", 0.2491, 0.6321, 0.779], ["O", 0.398, 0.9403, 0.5629], ["O", 0.0102, 0.2204, 0.6173], ["O", 0.8695, 0.0269, 0.5936], ["Al", 0.8339, 0.9421, 0.8248], ["Ta", 0.5346, 0.9485, 0.8099], ["O", 0.6441, 0.4112, 0.5368], ["Al", 0.5497, 0.1279, 0.648], ["Ta", 0.6591, 0.4053, 0.6272], ["Al", 0.289, 0.6196, 0.5177], ["O", 0.7353, 0.1901, 0.895], ["O", 0.4353, 0.2159, 0.5224], ["O", 0.5011, 0.4785, 0.6031], ["O", 0.5629, 0.8076, 0.7784], ["Al", 0.0462, 0.4451, 0.5133], ["O", 0.2429, 0.288, 0.8939], ["Al", 0.1677, 0.7736, 0.8654], ["Al", 0.4011, 0.353, 0.493], ["O", 0.1773, 0.7727, 0.8081], ["Al", 0.9054, 0.578, 0.8764], ["O", 0.947, 0.8291, 0.8048], ["O", 0.817, 0.7067, 0.7485], ["O", 0.8929, 0.4833, 0.725], ["O", 0.5133, 0.2781, 0.6325], ["O", 0.6254, 0.0245, 0.6171], ["Al", 0.1693, 0.1622, 0.7398], ["Ta", 0.7408, 0.0824, 0.7289], ["O", 0.6112, 0.1574, 0.6981], ["O", 0.274, 0.3113, 0.464], ["O", 0.9895, 0.1969, 0.9001], ["O", 0.1547, 0.5434, 0.5331], ["O", 0.4175, 0.5129, 0.8996], ["O", 0.0739, 0.2847, 0.7516], ["Ta", 0.7909, 0.3656, 0.5145], ["O", 0.52, 0.2817, 0.8999], ["Al", 0.8792, 0.6087, 0.5799], ["Al", 0.1753, 0.599, 0.5925], ["O", 0.1324, 0.1065, 0.6885], ["O", 0.7339, 0.8002, 0.6322], ["Ta", 0.7332, 0.5553, 0.7246], ["O", 0.6065, 0.6284, 0.98], ["Al", 0.265, 0.093, 0.6556], ["O", 0.2498, 0.458, 0.7596], ["O", 0.1236, 0.6126, 0.4339], ["O", 0.2674, 0.2405, 0.6319], ["Ta", 0.4043, 0.8868, 0.915], ["Al", 0.6186, 0.811, 0.6674], ["Al", 0.6668, 0.747, 0.8723], ["O", 0.6663, 0.4474, 0.6827], ["O", 0.7583, 0.9544, 0.7725], ["O", 0.7242, 0.1994, 0.7684], ["O", 0.8244, 0.2302, 0.5436], ["O", 0.3185, 0.6807, 0.7297], ["O", 0.5797, 0.6638, 0.5361], ["O", 0.7613, 0.5238, 0.6066], ["O", 0.3104, 0.2251, 0.7266], ["Al", 0.9225, 0.8147, 0.9073], ["Ta", 0.0853, 0.9512, 0.8098], ["O", 0.0591, 0.2877, 0.5181], ["Ta", 0.7396, 0.9182, 0.5904], ["O", 0.7667, 0.3041, 0.4613], ["O", 0.5003, 0.4092, 0.4569], ["O", 0.2256, 0.4292, 0.9527], ["O", 0.3056, 0.745, 0.8891], ["Al", 0.0008, 0.1894, 0.6731], ["O", 0.1806, 0.0377, 0.7722], ["O", 0.6131, 0.1449, 0.9841], ["O", 0.4428, 0.8139, 0.9671], ["O", 0.4474, 0.9976, 0.4684], ["O", 0.6705, 0.9218, 0.7039], ["O", 0.2959, 0.7116, 0.4745], ["O", 0.4144, 0.0814, 0.675], ["O", 0.0217, 0.6112, 0.6016], ["O", 0.4107, 0.9179, 0.845], ["O", 0.8574, 0.5895, 0.8226], ["O", 0.9001, 0.485, 0.5393], ["Al", 0.698, 0.7593, 0.5224], ["O", 0.6244, 0.6033, 0.4339], ["O", 0.6939, 0.4059, 0.9504], ["O", 0.9705, 0.4616, 0.4655], ["O", 0.1151, 0.6276, 0.983], ["O", 0.2226, 0.0735, 0.5137], ["O", 0.4956, 0.2979, 0.7581], ["O", 0.6393, 0.3609, 0.8363], ["Al", 0.6016, 0.2548, 0.7992], ["Al", 0.3677, 0.3745, 0.7349], ["Ta", 0.0801, 0.3312, 0.9168], ["O", 0.5273, 0.762, 0.8969], ["O", 0.8051, 0.7099, 0.8957], ["O", 0.1256, 0.141, 0.9835], ["O", 0.2667, 0.6833, 0.6377], ["O", 0.0213, 0.4642, 0.8899], ["O", 0.9653, 0.8037, 0.9581], ["Al", 0.8638, 0.097, 0.9082], ["O", 0.6612, 0.9092, 0.5398], ["Al", 0.0935, 0.1522, 0.4942], ["O", 0.6858, 0.8871, 0.8434], ["O", 0.8179, 0.7447, 0.5595], ["O", 0.9525, 0.0529, 0.8127]]}, "definitions": "The barrier for holes is the channel's valence edge less the insulator's, and that for electrons is the insulator's conduction edge less the channel's. By our own rule, the glass's valence edge passes over one filled level for every 20 anions, which in oxides usually puts it 0.2 to 0.7 eV under the highest, and with nitrogen can put it further. Its conduction edge passes over up to as many empty levels that are spread over fewer than ten atoms.", "notes_on_the_results": {"why_null": "On silicon, melts by this potential put the conduction edges of Al₂O₃, AlN and ZrO₂ 0.9 to 1.7 eV below those from internal photoemission. Si₃Ge wasn't compared, but its faces are mostly silicon, so its barriers are left null too where the cations are mostly Al or mostly Zr."}, "run_times": ["r²SCAN and HSE06 on the channel's crystal in our DFT code (8 atoms): 120 s on 16 vCPUs (Intel Xeon).", "melt, quench and vibrations of the glass with PET-MAD, 6 runs (112 atoms): 2,034 to 2,178 s each on 4 vCPUs (AMD EPYC).", "r²SCAN relaxation of the glass in our DFT code, 6 runs (112 atoms): 104 to 454 s each on 16 vCPUs (AMD EPYC, Intel Xeon).", "levels of the glass in our DFT code, once with HSE06 and twice with dielectric-dependent PBE0, 6 runs (112 atoms): 170 to 621 s each on 16 vCPUs (AMD EPYC, Intel Xeon).", "melt and quench of the insulator on the channel with PET-MAD, 10 runs (233 atoms): 605 to 1,490 s each on 16 vCPUs (AMD EPYC, Intel Xeon).", "r²SCAN relaxation of the stack in our DFT code, 10 runs (233 atoms): 104 to 267 s each on 16 vCPUs (AMD EPYC, Intel Xeon)."]}